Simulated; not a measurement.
{"formula": "Ag2ZnAlS4", "space_group": "I-4", "property": "electric field gradients and quadrupole couplings", "method": {"name": "r²SCAN", "program": "dft", "known_error": "In our tests on 74 crystals, 83 quadrupole couplings of various elements lay typically 10% from the measured ones, and within 25% four times in five, though small ones can be far off."}, "notes": ["The gradients are for atoms at rest. Vzz is the tensor's principal value of largest size. A coupling is the size of eQVzz/h, for the isotope's tabulated quadrupole moment Q (Stone, IAEA, INDC(NDS)-0833, 2021). A site's number counts its element's sites in the structure's order."], "caution": "Some of these results are doubtful; see the notes after them.", "values": {"sites": {"Ag1": {"Vzz_1e21_V_per_m2": 0.27, "asymmetry": 0.0}, "Ag2": {"Vzz_1e21_V_per_m2": 1.47, "asymmetry": 0.0}, "Zn": {"Vzz_1e21_V_per_m2": -0.45, "asymmetry": 0.0, "isotope": "67Zn", "quadrupole_coupling_size_MHz": 1.34, "highest_NQR_line_MHz": 0.401}, "Al": {"Vzz_1e21_V_per_m2": 0.1, "asymmetry": 0.0, "Vzz_axis": "along c", "isotope": "27Al", "quadrupole_coupling_size_MHz": 0.361, "highest_NQR_line_MHz": 0.108}, "S": {"Vzz_1e21_V_per_m2": -1.9, "asymmetry": 0.73, "isotope": "33S", "quadrupole_coupling_size_MHz": 3.19, "highest_NQR_line_MHz": 1.73}}}, "structure": {"cell": {"a": 5.698, "c": 10.436}, "sites": [["Ag", "2a", 0, 0, 0], ["Ag", "2c", 0, 0.5, 0.25], ["Zn", "2b", 0, 0, 0.5], ["Al", "2d", 0, 0.5, 0.75], ["S", "8g", 0.2165, 0.2556, 0.6275]], "relaxed_in": "r²SCAN", "starting_structure": "a calculated one from the Alexandria database"}, "ground_state": {"method": "r²SCAN", "program": "dft", "energy_above_hull_meV_per_atom": 76, "magnetic_order": "none"}, "notes_on_the_results": {"notes": ["By Löwdin's projections, Al's p orbital along the axis of Vzz holds 0.55 electrons, and the two across it 0.55 each on average. These counts move charge from anions to cations, so they compare only between sites with like neighbours, and to about 0.03 electron. In our tests an imbalance of under 0.2 electron followed the gradient poorly.", "At Ag1, Ag2, Zn and S, a coarser mesh of k-points may change the gradient by up to a quarter, or by 0.04 × 10²¹ V/m² where it is small."]}, "run_times": {"this_property": ["r²SCAN single point with electric field gradients, 2 runs (8 atoms): 15 s (1,152 k-points) and 16 s (2,304 k-points) on 16 vCPUs.", "r²SCAN single point (8 atoms, 576 k-points): 63 s on 4 vCPUs (Intel Xeon).", "Together these used 12 vCPU-minutes."]}}